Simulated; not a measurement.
{"formula": "TlScIn2Cl6", "space_group": "R-3", "property": "orbital make-up of the electronic states", "method": {"name": "r²SCAN+rVV10, with Löwdin's projections of the states", "program": "our DFT code", "known_error": "In our tests on 61 crystals, our DFT code and VASP agreed within 0.05 eV on a centre and 1 point on a share nine times in ten, but another choice of orbitals often changes a share by 10 to 60% of itself, and typically moves a centre by 0.1 eV, or by 0.3 for an early metal's d and 0.7 for a metal's p."}, "notes": ["Our DFT code projects the states on free atoms' orbitals, made orthogonal by Löwdin's method, and our own script averages over energy, so counts and shares are approximate.", "A shell's centre is the mean energy of the middle 80% of its filled states, over all its element's atoms, and its marks are the means around their 10% and 90% points. Its count includes its share of the bonds, so a formally empty shell has one too.", "Energies are from the valence-band top, and states are counted down to −17 eV. A shell may have gaps between its marks, so its centre is a mean and needn't be a level. Weight in a distant band can pull a mark far out, and the centre too.", "The shares of the highest filled and the lowest empty state are means over any states that are degenerate with them. Those within 0.3 eV can differ, since a flatter band nearby can outweigh that state.", "The rest of the states lies in shells that aren't named, such as most elements' outer s, or in no orbital, as between the atoms. Most metals' empty p shells aren't projected on, so their neighbours' counts and shares take in part of that weight.", "The d shell of Sc is wide enough to take in part of the neighbours' states, so its weight in the filled states can be too high.", "These states are calculated without spin–orbit coupling, which would split In 5p and Tl 6p.", "The remaining notes are on the crystal's structure and ground state.", "The gap of a halide in r²SCAN+rVV10 is typically 25 to 35% too narrow, by our tests.", "With spin–orbit coupling a gap in r²SCAN+rVV10 is usually too narrow, so it needn't be nearer the real one than the gap without."], "values": {"filled_shells": {"Tl 6s": {"electrons_per_atom": 1.9, "centre_eV": -3.38, "lower_mark_eV": -4.9, "upper_mark_eV": -0.8}, "Tl 6p": {"electrons_per_atom": 0.8, "centre_eV": null, "lower_mark_eV": null, "upper_mark_eV": -1.1}, "Sc 3d": {"electrons_per_atom": 1.5, "centre_eV": null, "lower_mark_eV": null, "upper_mark_eV": -1.5}, "In 5s": {"electrons_per_atom": 1.9, "centre_eV": -1.74, "lower_mark_eV": -4.3, "upper_mark_eV": -0.1}, "In 5p": {"electrons_per_atom": 0.8, "centre_eV": null, "lower_mark_eV": null, "upper_mark_eV": -0.7}, "Cl 3p": {"electrons_per_atom": 5.4, "centre_eV": -2.39, "lower_mark_eV": -3.9, "upper_mark_eV": -1.1}}, "shares_within_0.3_eV_of_the_valence_band_top_percent": {"In 5s": 51, "Cl 3p": 38, "In 5p": 5, "Sc 3d": 2, "Tl 6s": 2, "Tl 6p": 1, "the rest": 1}, "shares_within_0.3_eV_of_the_conduction_band_bottom_percent": {"Sc 3d": 61, "In 5p": 14, "Tl 6p": 12, "Cl 3p": 7, "In 5s": 3, "the rest": 4}, "shares_of_the_highest_filled_state_percent": {"In 5s": 51, "Cl 3p": 35, "In 5p": 6, "Sc 3d": 3, "Tl 6s": 3, "Tl 6p": 1, "the rest": 1}, "shares_of_the_lowest_empty_state_percent": {"Tl 6p": 26, "In 5p": 25, "Sc 3d": 22, "In 5s": 12, "Cl 3p": 10, "the rest": 5}}, "structure": {"cell": {"a": 8.076, "c": 15.529}, "sites": [["Tl", "3a", 0, 0, 0], ["Sc", "3b", 0, 0, 0.5], ["In", "6c", 0, 0, 0.2577], ["Cl", "18f", 0.0326, 0.2625, 0.5944]], "relaxed_in": "r²SCAN+rVV10", "starting_structure": "a calculated one from the Alexandria database"}, "ground_state": {"method": "r²SCAN+rVV10", "program": "our DFT code", "energy_above_hull_meV_per_atom": 24, "magnetic_order": "none"}, "notes_on_the_results": {"notes": ["Part of Tl 6p lies far down, among the s bands, which pull its lower mark down to −14.6 eV, and can pull its centre too, which comes out at −4.89 eV, so neither is given as a value.", "Part of Sc 3d lies far down, among the s bands, which pull its lower mark down to −11.7 eV, and can pull its centre too, which comes out at −3.50 eV, so neither is given as a value.", "Part of In 5p lies far down, among the s bands, which pull its lower mark down to −14.7 eV, and can pull its centre too, which comes out at −4.59 eV, so neither is given as a value.", "The remaining notes are on the crystal's structure and ground state.", "The crystal's relaxation began in space group R3 with 10 atoms in the primitive cell, and ended within 0.03 Å of the higher symmetry of space group R-3."]}, "run_times": {"this_property": ["Our DFT code, r²SCAN+rVV10 single point with density of states (10 atoms, 4×4×4 k-mesh, 9×9×9 k-mesh for the density of states): 44 s on 16 vCPUs (Intel Xeon)."]}}